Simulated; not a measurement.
{"material": "amorphous Mg₀.₉B₀.₁O₀.₇₆N₀.₁₉ on Ge", "family": "amorphous insulators on silicon, germanium and other cubic channels", "design": {"channel": "Ge", "host": "Mg", "guest": "B", "share": 0.1, "nitrogen": 0.2}, "what": "one cell of amorphous Mg₀.₉B₀.₁O₀.₇₆N₀.₁₉", "formula": "Mg62B7N13O53", "method": "Quenched from the melt with the learned potential PET-MAD, which also gave the vibrations, and relaxed with its cell in r²SCAN (our DFT code). The gap with vibrations is from one snapshot, so its difference from the gap at rest is noisy. A gap is at Γ. It passes over one filled level for every 20 anions, and up to as many empty ones that are spread over fewer than ten atoms. The optical permittivity is from r²SCAN in VASP.", "check_against_measurements": {"summary": "This method failed its check, against internal photoemission from one group on 12 channels and photoemission from seven groups on silicon. Between channels, a change in the insulator's conduction edge over the channel's valence edge was 0.68 eV off (root mean square), where 0.5 was allowed and predicting no change gives 0.70. A change of insulator was 0.69 eV off for electrons, against 0.64, and 0.87 for holes, against 0.92. Without silica, both were about twice as far off as predicting no change. Against internal photoemission, the conduction edges of insulators other than silica lay 0.5 eV too low on silicon, on average, and 0.5 eV too high on germanium. Barriers for holes were 0.7 eV too high on average, and Al₂O₃'s and HfO₂'s on silicon 0.9 to 2.3 eV too high. Nine of the alloy channels weren't compared, SiGe among them. The channel's gap, which the barrier for electrons subtracts, is unchecked, as are the density, the permittivity and the bonds.", "properties": {}}, "caveats": ["By our own rule, a cell is partly crystallised if its cations' strongest Bragg peak is over half a perfect crystal's. Glassy ones have 0.15 to 0.4 of it, and some lie between.", "The hybrid's gaps of these glasses can miss those of real films by about 2 eV either way. Silica's is 9.9 eV against a measured 8.9 (Afanas'ev and Stesmans, 2000)."], "quench_ps": 14.4, "partly_crystallised": false, "density_g_cm3": 2.664, "optical_permittivity_zz": 3.053, "gap_ev": {"r2scan": 2.345, "hse06": 3.136, "dielectric_dependent_pbe0": 4.486, "dielectric_dependent_pbe0_with_vibrations": 4.417}, "cations": {"B": {"anions_around": 2.429, "median_bond_angstrom": 1.356}, "Mg": {"anions_around": 4.242, "median_bond_angstrom": 2.017}}, "largest_force_left_ev_angstrom": 0.04, "structure_from_learned_potential": {"lattice_angstrom": [[11.765, 0.0, 0.0], [0.0, 11.765, 0.0], [0.0, 0.0, 11.765]], "sites_fractional": [["O", 0.9714, 0.2378, 0.2184], ["O", 0.0861, 0.5167, 0.1349], ["O", 0.4912, 0.3004, 0.4078], ["Mg", 0.5029, 0.6047, 0.6245], ["O", 0.1755, 0.5192, 0.8102], ["Mg", 0.385, 0.8483, 0.2878], ["Mg", 0.5216, 0.0124, 0.4138], ["O", 0.8443, 0.4774, 0.1256], ["O", 0.5938, 0.7562, 0.9072], ["O", 0.9766, 0.7085, 0.2526], ["Mg", 0.2436, 0.0556, 0.375], ["Mg", 0.4788, 0.2949, 0.5775], ["Mg", 0.8042, 0.3909, 0.3927], ["O", 0.026, 0.8132, 0.4744], ["Mg", 0.2623, 0.0003, 0.6281], ["Mg", 0.9598, 0.5365, 0.2338], ["O", 0.6456, 0.0069, 0.5299], ["B", 0.6023, 0.2333, 0.8061], ["Mg", 0.6171, 0.3259, 0.0236], ["Mg", 0.7933, 0.5942, 0.6294], ["B", 0.3767, 0.0335, 0.89], ["O", 0.5775, 0.0815, 0.2586], ["Mg", 0.9122, 0.7062, 0.4118], ["O", 0.2954, 0.4501, 0.3315], ["O", 0.4786, 0.5819, 0.7901], ["Mg", 0.3779, 0.8219, 0.5259], ["N", 0.2774, 0.7373, 0.3722], ["O", 0.4827, 0.7707, 0.6458], ["Mg", 0.323, 0.732, 0.0673], ["O", 0.75, 0.7501, 0.0995], ["O", 0.4824, 0.3087, 0.1266], ["O", 0.0978, 0.0631, 0.0968], ["Mg", 0.7133, 0.0664, 0.1564], ["N", 0.0289, 0.751, 0.7509], ["Mg", 0.7492, 0.0551, 0.6824], ["O", 0.4457, 0.825, 0.1362], ["Mg", 0.8277, 0.6685, 0.9751], ["Mg", 0.8464, 0.82, 0.2173], ["Mg", 0.3601, 0.2501, 0.031], ["Mg", 0.0294, 0.5052, 0.5101], ["Mg", 0.1163, 0.803, 0.3162], ["Mg", 0.1614, 0.2295, 0.5549], ["Mg", 0.9913, 0.0335, 0.9783], ["N", 0.2945, 0.0796, 0.8047], ["O", 0.3448, 0.5742, 0.1298], ["B", 0.2306, 0.661, 0.4411], ["Mg", 0.0254, 0.2931, 0.3638], ["N", 0.3052, 0.3293, 0.5951], ["O", 0.885, 0.9617, 0.5937], ["O", 0.7151, 0.4987, 0.4831], ["O", 0.7882, 0.4216, 0.6481], ["N", 0.1809, 0.5934, 0.5182], ["O", 0.774, 0.793, 0.3674], ["Mg", 0.3115, 0.4802, 0.5014], ["N", 0.0913, 0.99, 0.8392], ["Mg", 0.3261, 0.5666, 0.8519], ["O", 0.4417, 0.5771, 0.4723], ["B", 0.6852, 0.4412, 0.587], ["O", 0.8692, 0.9714, 0.123], ["Mg", 0.473, 0.0073, 0.1345], ["Mg", 0.7761, 0.9417, 0.4552], ["Mg", 0.0765, 0.2243, 0.0914], ["O", 0.502, 0.2386, 0.7396], ["N", 0.8799, 0.1728, 0.7424], ["Mg", 0.6052, 0.5923, 0.8977], ["N", 0.8728, 0.0414, 0.3588], ["O", 0.728, 0.2101, 0.0718], ["Mg", 0.3287, 0.2534, 0.7689], ["O", 0.7609, 0.6003, 0.8281], ["O", 0.0489, 0.3576, 0.5852], ["Mg", 0.611, 0.8667, 0.6145], ["Mg", 0.1191, 0.739, 0.5956], ["Mg", 0.3253, 0.2979, 0.3834], ["O", 0.1814, 0.2156, 0.3873], ["O", 0.4344, 0.9387, 0.8622], ["Mg", 0.903, 0.7993, 0.6162], ["Mg", 0.6187, 0.7252, 0.3652], ["O", 0.3031, 0.7298, 0.897], ["Mg", 0.189, 0.8218, 0.8083], ["O", 0.9587, 0.4552, 0.3706], ["Mg", 0.9917, 0.0484, 0.696], ["O", 0.2444, 0.8363, 0.6487], ["Mg", 0.9988, 0.2655, 0.831], ["Mg", 0.2045, 0.387, 0.9213], ["Mg", 0.0755, 0.6828, 0.1038], ["Mg", 0.5597, 0.4667, 0.4164], ["Mg", 0.7201, 0.7739, 0.7922], ["N", 0.3754, 0.3875, 0.9053], ["O", 0.5735, 0.5862, 0.2857], ["O", 0.9501, 0.4292, 0.8597], ["O", 0.6999, 0.3628, 0.2674], ["Mg", 0.0154, 0.9809, 0.4655], ["O", 0.358, 0.0012, 0.4913], ["O", 0.1082, 0.9712, 0.3161], ["O", 0.6496, 0.1286, 0.8271], ["O", 0.5073, 0.8406, 0.4014], ["O", 0.6319, 0.9633, 0.0438], ["B", 0.862, 0.1435, 0.4061], ["Mg", 0.4498, 0.7752, 0.8126], ["O", 0.1158, 0.0691, 0.578], ["Mg", 0.5082, 0.4109, 0.7863], ["Mg", 0.1714, 0.4055, 0.6903], ["Mg", 0.681, 0.5117, 0.1798], ["Mg", 0.5884, 0.794, 0.067], ["Mg", 0.0271, 0.5843, 0.8242], ["O", 0.2099, 0.3185, 0.0755], ["Mg", 0.3971, 0.5884, 0.2983], ["O", 0.9855, 0.6362, 0.9756], ["Mg", 0.9827, 0.0596, 0.2245], ["N", 0.867, 0.8326, 0.8851], ["O", 0.9341, 0.6304, 0.5596], ["N", 0.8672, 0.2452, 0.4525], ["Mg", 0.9703, 0.4748, 0.0187], ["O", 0.6735, 0.9245, 0.755], ["O", 0.1846, 0.7979, 0.1427], ["O", 0.338, 0.0045, 0.243], ["N", 0.573, 0.4358, 0.6196], ["O", 0.6028, 0.5019, 0.0347], ["Mg", 0.5913, 0.9835, 0.88], ["B", 0.9532, 0.7961, 0.8239], ["B", 0.1874, 0.046, 0.8294], ["O", 0.9527, 0.2027, 0.9766], ["Mg", 0.7903, 0.1975, 0.9055], ["Mg", 0.2288, 0.4553, 0.1787], ["O", 0.1599, 0.2804, 0.8016], ["Mg", 0.8938, 0.2869, 0.6156], ["Mg", 0.7793, 0.8939, 0.0114], ["Mg", 0.5673, 0.253, 0.2641], ["N", 0.6546, 0.3319, 0.8559], ["O", 0.7384, 0.7473, 0.624], ["O", 0.3953, 0.0878, 0.9926], ["Mg", 0.1999, 0.9621, 0.1622], ["Mg", 0.7873, 0.4322, 0.8155], ["Mg", 0.443, 0.4629, 0.0568], ["Mg", 0.8291, 0.3052, 0.1618]]}, "structure_after_r2scan": {"lattice_angstrom": [[11.811, -0.048, -0.003], [-0.048, 11.762, -0.092], [-0.003, -0.092, 11.722]], "sites_fractional": [["O", 0.9705, 0.2392, 0.2258], ["O", 0.0818, 0.516, 0.1278], ["O", 0.4843, 0.3001, 0.4018], ["Mg", 0.4959, 0.5988, 0.6237], ["O", 0.1736, 0.5171, 0.8179], ["Mg", 0.3859, 0.8519, 0.2887], ["Mg", 0.5284, 0.0105, 0.418], ["O", 0.8418, 0.4768, 0.1228], ["O", 0.5887, 0.7532, 0.9084], ["O", 0.9776, 0.7089, 0.2498], ["Mg", 0.248, 0.0571, 0.378], ["Mg", 0.4686, 0.2936, 0.5733], ["Mg", 0.805, 0.388, 0.3906], ["O", 0.0315, 0.8129, 0.4729], ["Mg", 0.2657, 0.0022, 0.6297], ["Mg", 0.9578, 0.5357, 0.2306], ["O", 0.651, 0.0023, 0.5343], ["B", 0.5997, 0.2318, 0.802], ["Mg", 0.6088, 0.3239, 0.0232], ["Mg", 0.793, 0.5912, 0.6138], ["B", 0.3764, 0.033, 0.8875], ["O", 0.5812, 0.0791, 0.2607], ["Mg", 0.9177, 0.7066, 0.4109], ["O", 0.2946, 0.451, 0.323], ["O", 0.4752, 0.5777, 0.7898], ["Mg", 0.3798, 0.8209, 0.5264], ["N", 0.2804, 0.7382, 0.3726], ["O", 0.4841, 0.7661, 0.6443], ["Mg", 0.3229, 0.7357, 0.0664], ["O", 0.7494, 0.7557, 0.1003], ["O", 0.4732, 0.3052, 0.1389], ["O", 0.0971, 0.0692, 0.0992], ["Mg", 0.7122, 0.0673, 0.1535], ["N", 0.0317, 0.7522, 0.7525], ["Mg", 0.7512, 0.0511, 0.6867], ["O", 0.4461, 0.8274, 0.1364], ["Mg", 0.8264, 0.671, 0.9761], ["Mg", 0.848, 0.8235, 0.2183], ["Mg", 0.3583, 0.247, 0.0313], ["Mg", 0.0321, 0.5058, 0.5092], ["Mg", 0.1204, 0.8035, 0.3159], ["Mg", 0.1758, 0.2331, 0.547], ["Mg", 0.9887, 0.0452, 0.9806], ["N", 0.2937, 0.0802, 0.8055], ["O", 0.3428, 0.5791, 0.1282], ["B", 0.2351, 0.6596, 0.4406], ["Mg", 0.0263, 0.2955, 0.3714], ["N", 0.3044, 0.3342, 0.612], ["O", 0.8915, 0.9596, 0.5977], ["O", 0.7149, 0.4963, 0.4813], ["O", 0.7856, 0.4202, 0.6469], ["N", 0.1828, 0.5924, 0.5154], ["O", 0.7786, 0.7911, 0.3692], ["Mg", 0.3058, 0.466, 0.4943], ["N", 0.0897, 0.9945, 0.8427], ["Mg", 0.3251, 0.5652, 0.8542], ["O", 0.4353, 0.5696, 0.472], ["B", 0.6831, 0.4372, 0.5853], ["O", 0.868, 0.9783, 0.1217], ["Mg", 0.4731, 0.0075, 0.1342], ["Mg", 0.7822, 0.9393, 0.4608], ["Mg", 0.0775, 0.2311, 0.1011], ["O", 0.4996, 0.2359, 0.7367], ["N", 0.8809, 0.1725, 0.7477], ["Mg", 0.6, 0.5891, 0.9018], ["N", 0.8785, 0.0377, 0.3635], ["O", 0.7212, 0.2096, 0.069], ["Mg", 0.3263, 0.2549, 0.7731], ["O", 0.7544, 0.5996, 0.835], ["O", 0.0525, 0.3551, 0.5775], ["Mg", 0.6144, 0.8616, 0.6165], ["Mg", 0.1213, 0.7391, 0.5944], ["Mg", 0.3354, 0.2946, 0.3225], ["O", 0.1934, 0.2204, 0.3796], ["O", 0.433, 0.9387, 0.8562], ["Mg", 0.9055, 0.7975, 0.6221], ["Mg", 0.623, 0.7264, 0.363], ["O", 0.3027, 0.7303, 0.8962], ["Mg", 0.1904, 0.8236, 0.8089], ["O", 0.958, 0.4572, 0.3694], ["Mg", 0.9961, 0.053, 0.6968], ["O", 0.2461, 0.8385, 0.6493], ["Mg", 0.995, 0.2698, 0.8382], ["Mg", 0.2054, 0.3871, 0.9295], ["Mg", 0.0746, 0.6841, 0.1013], ["Mg", 0.5569, 0.4656, 0.4187], ["Mg", 0.7187, 0.7676, 0.7935], ["N", 0.376, 0.3838, 0.9103], ["O", 0.5743, 0.5852, 0.2879], ["O", 0.9449, 0.4327, 0.8512], ["O", 0.7024, 0.3593, 0.2645], ["Mg", 0.0202, 0.9797, 0.4672], ["O", 0.3623, 0.0001, 0.4924], ["O", 0.1119, 0.9721, 0.3169], ["O", 0.6478, 0.1274, 0.8219], ["O", 0.5107, 0.8397, 0.3995], ["O", 0.6306, 0.964, 0.0419], ["B", 0.8642, 0.1413, 0.4092], ["Mg", 0.4487, 0.7736, 0.8116], ["O", 0.1219, 0.0737, 0.5758], ["Mg", 0.5047, 0.407, 0.7832], ["Mg", 0.1671, 0.4006, 0.6975], ["Mg", 0.6801, 0.5076, 0.1812], ["Mg", 0.5881, 0.7965, 0.0669], ["Mg", 0.0272, 0.5859, 0.8228], ["O", 0.2151, 0.3193, 0.086], ["Mg", 0.3976, 0.5911, 0.3009], ["O", 0.9827, 0.6376, 0.9741], ["Mg", 0.9845, 0.0619, 0.2282], ["N", 0.8662, 0.8299, 0.8849], ["O", 0.9381, 0.6308, 0.5593], ["N", 0.8651, 0.2443, 0.4557], ["Mg", 0.964, 0.4759, 0.0118], ["O", 0.6755, 0.9194, 0.7591], ["O", 0.1843, 0.8006, 0.1412], ["O", 0.3388, 0.0084, 0.2424], ["N", 0.5709, 0.4317, 0.6146], ["O", 0.5969, 0.4973, 0.0387], ["Mg", 0.5891, 0.9846, 0.8786], ["B", 0.9557, 0.7955, 0.8272], ["B", 0.1859, 0.0506, 0.8325], ["O", 0.9476, 0.2205, 0.9884], ["Mg", 0.7836, 0.2016, 0.9031], ["Mg", 0.2242, 0.4658, 0.1763], ["O", 0.1551, 0.2794, 0.8131], ["Mg", 0.8948, 0.2869, 0.6187], ["Mg", 0.7789, 0.8969, 0.009], ["Mg", 0.5738, 0.2495, 0.2665], ["N", 0.6514, 0.331, 0.8547], ["O", 0.7417, 0.7445, 0.6239], ["O", 0.397, 0.0862, 0.992], ["Mg", 0.1987, 0.9663, 0.1623], ["Mg", 0.7814, 0.4354, 0.8135], ["Mg", 0.4385, 0.4614, 0.0628], ["Mg", 0.8331, 0.302, 0.1526]]}, "run_times": ["r²SCAN and HSE06 on the channel's crystal in our DFT code (8 atoms): 44 s on 16 vCPUs (Intel Xeon).", "melt, quench and vibrations of the glass with PET-MAD, 6 runs (135 atoms): 2,347 to 3,292 s each on 4 vCPUs (AMD EPYC, Intel Xeon).", "r²SCAN relaxation of the glass in our DFT code, 6 runs (135 atoms): 125 to 458 s each on 16 vCPUs (AMD EPYC, Intel Xeon).", "levels of the glass in our DFT code, once with HSE06 and twice with dielectric-dependent PBE0, 6 runs (135 atoms): 341 to 858 s each on 16 vCPUs (AMD EPYC, Intel Xeon).", "melt and quench of the insulator on the channel with PET-MAD, 10 runs (271 atoms): 1,318 to 2,472 s each on 16 vCPUs (AMD EPYC).", "r²SCAN relaxation of the stack in our DFT code, 10 runs (271 atoms): 247 to 940 s each on 16 vCPUs (AMD EPYC, Intel Xeon)."]}